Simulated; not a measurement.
{"formula": "SbOF", "space_group": "Pnma", "property": "effective masses", "method": {"name": "r²SCAN+rVV10 without spin–orbit coupling or phonons, as the bare bands' conductivity masses, averaged over each edge's carriers at 300 K", "program": "The DFT code and BoltzTraP2 26.3.1", "known_error": "In our tests against HSE06 with spin–orbit coupling, r²SCAN's mean masses were 8% off for the electrons of 12 semiconductors and 13% off for the holes of nine, which were mostly too light."}, "notes": ["The layers lie in the bc plane.", "A carrier's mass is the harmonic mean over directions.", "The distance to the next band is the least at one k-point, among the states within 0.1 eV of the edge.", "Spin–orbit coupling on its heavy atoms can change the masses markedly.", "The remaining notes are on the crystal's structure and ground state.", "A crystal with this formula and space group has been made, but this one began from another, predicted structure, and needn't have the same arrangement of atoms.", "The gap in r²SCAN+rVV10 is typically 20 to 30% too narrow, by our tests."], "structure": {"cell": {"a": 12.062, "b": 3.518, "c": 4.068}, "sites": [["Sb", "4c", 0.1474, 0.25, 0.2116], ["O", "4c", 0.251, 0.25, 0.595], ["F", "4c", 0.4125, 0.25, 1.0154]], "relaxed_in": "r²SCAN+rVV10", "starting_structure": "a calculated one from the Materials Project"}, "values": {"electron_mass_mₑ": 0.63, "electron_masses_by_direction_mₑ": {"along b": 0.38, "along c": 0.77, "along a": 1.2}, "electron_mass_within_layers_mₑ": 0.51, "electron_density_of_states_mass_mₑ": 0.68, "effective_density_of_conduction_states_at_300_K_per_cm3": 1.4e+19, "conduction_bottom_at": "Γ", "distance_to_the_next_conduction_band_eV": 0.13, "hole_mass_mₑ": 2.9, "hole_masses_by_direction_mₑ": {"along a": 1.4, "along c": 4.2, "along b": 16}, "hole_mass_within_layers_mₑ": 6.6, "hole_density_of_states_mass_mₑ": 5.3, "effective_density_of_valence_states_at_300_K_per_cm3": 3e+20, "valence_top_at": "Γ", "distance_to_the_next_valence_band_eV": 0.16}, "ground_state": {"method": "r²SCAN+rVV10", "program": "dft", "energy_above_hull_meV_per_atom": 57, "magnetic_order": "none"}, "notes_on_the_results": {"notes": ["The remaining notes are on the crystal's structure and ground state.", "The crystal lies 57 meV per atom above another structure of this formula, a measured one (COD 1528321) in space group Pnma too, whose strongest bonds, judged by their lengths, form chains."]}, "run_times": {"this_property": ["r²SCAN+rVV10 single point with band energies (12 atoms, 48 k-points, bands at 66 k-points): 10 s on 4 vCPUs (AMD EPYC).", "r²SCAN+rVV10 single point with band energies, 5 runs (12 atoms, 48 k-points): from 7 s (bands at 226 k-points) to 10 s (bands at 320 k-points) on 16 vCPUs (AMD EPYC), summing to 44 s.", "BoltzTraP2, band interpolation and Boltzmann transport (12 atoms, 6 bands, 757 irreducible k-points): 42 s on 4 vCPUs (AMD EPYC).", "Together these used 15 vCPU-minutes."]}}